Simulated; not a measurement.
{"formula": "SrAgSBr", "space_group": "R-3m", "property": "electric field gradients and quadrupole couplings", "method": {"name": "r²SCAN+rVV10", "program": "dft", "known_error": "In our tests on 74 crystals, 83 quadrupole couplings of various elements lay typically 10% from the measured ones, and within 25% four times in five, though small ones can be far off."}, "notes": ["The gradients are for atoms at rest. Vzz is the tensor's principal value of largest size. A coupling is the size of eQVzz/h, for the isotope's tabulated quadrupole moment Q (Stone, IAEA, INDC(NDS)-0833, 2021).", "The remaining notes are on the crystal's structure and ground state.", "r²SCAN+rVV10 puts Cu's and Ag's filled d levels too high, so such a compound's gap is typically 0.6 to 1.1 eV too narrow, and can close."], "structure": {"cell": {"a": 4.331, "c": 39.82}, "sites": [["Ag", "6c", 0, 0, 0.1879], ["Sr", "6c", 0, 0, 0.4135], ["S", "6c", 0, 0, 0.1215], ["Br", "6c", 0, 0, 0.2952]], "relaxed_in": "r²SCAN+rVV10", "starting_structure": "a calculated one from the Alexandria database"}, "values": {"sites": {"Ag": {"Vzz_1e21_V_per_m2": -0.52, "asymmetry": 0.0}, "Sr": {"Vzz_1e21_V_per_m2": 1.08, "asymmetry": 0.0, "isotope": "87Sr", "quadrupole_coupling_size_MHz": 7.94, "highest_NQR_line_MHz": 1.32}, "S": {"Vzz_1e21_V_per_m2": 0.27, "asymmetry": 0.0, "isotope": "33S", "quadrupole_coupling_size_MHz": 0.456, "highest_NQR_line_MHz": 0.228}, "Br": {"Vzz_1e21_V_per_m2": 0.058, "asymmetry": 0.0, "Vzz_axis": "along c", "isotope": "79Br", "quadrupole_coupling_size_MHz": 0.435, "highest_NQR_line_MHz": 0.217}}}, "ground_state": {"method": "r²SCAN+rVV10", "program": "dft", "energy_above_hull_meV_per_atom": 35, "magnetic_order": "none"}, "notes_on_the_results": {"notes": ["By Löwdin's projections, Br's p orbital along the axis of Vzz holds 1.80 electrons, and the two across it 1.80 each on average. These counts move charge from anions to cations, so they compare only between sites with like neighbours, and to about 0.03 electron. In our tests an imbalance of under 0.2 electron followed the gradient poorly."]}, "run_times": {"this_property": ["r²SCAN+rVV10 single point with electric field gradients (8 atoms, 196 k-points): 17 s on 4 vCPUs (Intel Xeon).", "r²SCAN+rVV10 single point (8 atoms, 196 k-points): 16 s on 4 vCPUs (Intel Xeon).", "Together these used 2.2 vCPU-minutes."]}}